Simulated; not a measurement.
{"formula": "LaNiPdGa", "space_group": "P-3m1", "property": "orbital make-up of the electronic states", "method": {"name": "r²SCAN, with Löwdin's projections of the states", "program": "our DFT code", "known_error": "In our tests on 61 crystals, our DFT code and VASP agreed within 0.05 eV on a centre and 1 point on a share nine times in ten, but another choice of orbitals often changes a share by 10 to 60% of itself, and typically moves a centre by 0.1 eV, or by 0.3 for an early metal's d and 0.7 for a metal's p."}, "notes": ["Our DFT code projects the states on free atoms' orbitals, made orthogonal by Löwdin's method, and our own script averages over energy, so counts and shares are approximate.", "A shell's centre is the mean energy of the middle 80% of its filled states, over all its element's atoms, and its marks are the means around their 10% and 90% points. Its count includes its share of the bonds, so a formally empty shell has one too.", "Energies are from the Fermi level, and states are counted down to −12 eV, or −17 for La 5d, Ga 4s and Ga 4p. A shell may have gaps between its marks, so its centre is a mean and needn't be a level. Weight in a distant band can pull a mark far out, and the centre too.", "Densities of states are of both spins, and are converged to about 5%, except beside narrow peaks and in dips. Those at the Fermi level are averaged over about 0.1 eV, so beside a steep edge they take in its tail.", "The rest of the states lies in shells that aren't named, such as most elements' outer s, or in no orbital, as between the atoms. Most metals' empty p shells aren't projected on, so their neighbours' counts and shares take in part of that weight.", "The d shell of La is wide enough to take in part of the neighbours' states, so its weight in the filled states and at the Fermi level can be too high.", "The f shell of La is empty in the free atom, so its count is mixed in from other states, and its weight in the filled states and at the Fermi level depends much on the projection."], "structure": {"cell": {"a": 4.302, "c": 9.733}, "sites": [["La", "2d", "1/3", "2/3", 0.2385], ["Ni", "2d", "1/3", "2/3", 0.9595], ["Pd", "2d", "1/3", "2/3", 0.5679], ["Ga", "1a", 0, 0, 0], ["Ga", "1b", 0, 0, 0.5]], "relaxed_in": "r²SCAN", "starting_structure": "a calculated one from the Open Quantum Materials Database"}, "values": {"filled_shells": {"La 5d": {"electrons_per_atom": 2.1, "centre_eV": -2.52, "lower_mark_eV": -6.0, "upper_mark_eV": -0.4}, "La 4f": {"electrons_per_atom": 0.2, "centre_eV": -2.01, "lower_mark_eV": -4.1, "upper_mark_eV": -0.3}, "Ni 3d": {"electrons_per_atom": 8.9, "centre_eV": -1.91, "lower_mark_eV": -3.1, "upper_mark_eV": -1.0}, "Pd 4d": {"electrons_per_atom": 9.2, "centre_eV": -3.53, "lower_mark_eV": -4.9, "upper_mark_eV": -2.3}, "Ga 4s": {"electrons_per_atom": 1.2, "centre_eV": -7.07, "lower_mark_eV": -8.2, "upper_mark_eV": -2.6}, "Ga 4p": {"electrons_per_atom": 2.3, "centre_eV": -2.9, "lower_mark_eV": -5.0, "upper_mark_eV": -0.5}}, "states_at_the_fermi_level_per_eV_per_atom": 0.56, "mean_states_per_eV_per_atom_in_ranges_from_the_fermi_level": {"−1.5 to 0 eV": 0.83, "−0.3 to 0 eV": 0.47, "0 to 0.3 eV": 0.69, "0 to 1.5 eV": 0.64}, "shares_at_the_fermi_level_percent": {"La 5d": 27, "Ga 4p": 27, "Ni 3d": 20, "Pd 4d": 7, "La 4f": 4, "Ga 4s": 2, "the rest": 14}, "states_at_the_fermi_level_per_eV_per_atom_of_its_element": {"La 5d": 0.6, "La 4f": 0.088, "Ni 3d": 0.45, "Pd 4d": 0.15, "Ga 4s": 0.04, "Ga 4p": 0.59}}, "ground_state": {"method": "r²SCAN", "program": "our DFT code", "energy_above_hull_meV_per_atom": 43, "magnetic_order": "none"}, "notes_on_the_results": {"notes": ["Within 1.5 eV of the Fermi level the density of states, per eV and atom and averaged over about 0.1 eV, is highest (1.82) at −1.25 eV. It stays above half of that from −1.73 to −1.02 eV, which reaches beyond those 1.5 eV. Within 1.5 eV of the Fermi level it is lowest (0.27) at +1.35 eV."]}, "run_times": {"this_property": ["Our DFT code, r²SCAN single point with density of states (8 atoms, 400 k-points, 2,268-point k-mesh for the density of states): 12 s on 16 vCPUs (AMD EPYC)."]}}